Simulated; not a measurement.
{"formula": "InF3", "space_group": "R-3c", "property": "point defect", "of": {"defect": "Al on In's site"}, "method": {"name": "r²SCAN supercell at one k-point, searched from several starting structures in PBEsol, corrected for its size, and set against HSE06's band edges", "program": "VASP 6.6.1, with our DFT code for the band edges and the permittivity, and pydefect 0.10.1 for the correction", "known_error": "This sort of defect wasn't checked systematically, but donors' levels deeper than 0.1 eV were 0.4 eV from measured ones on average, and anion vacancies' 0.6 eV, and localised holes were up to 0.8 eV too deep; formation energies were 0.5 eV off for Schottky and Frenkel pairs, nearly all in halides, and a like calculation of neutral oxygen vacancies was 0.8 eV off."}, "notes": ["Charges from +2 to −2 were calculated, in a supercell of 64 atoms whose images lie 10.6 Å apart. There, at one mean-value k-point, away from Γ, VASP relaxed 16 defect structures with PBEsol, and then, with r²SCAN, the best at each charge that the defect held. A relaxation stops, often at its first step in the second functional, once it is predicted to gain under 4 meV more in the first or 8 meV in the second, and that gain is counted. One that runs out of steps may have up to 50 meV left. The size correction (after Kumagai and Oba) uses a static permittivity of 5.8 to 6.5 by axis.", "An electron that might trap itself beside it wasn't sought. Only the nearest neighbours are listed, so longer bonds may be left out. HSE06 often makes so wide a gap too narrow, by a few tenths of an eV or, in the widest, by over 2 eV, so levels may lie further from one edge or both than is given, and one just inside the true gap may be missed. The edges' error also passes into the formation energies of charged states, and of those with a shallow or localised carrier.", "The remaining notes are on the crystal's structure and ground state.", "The gap of a halide in r²SCAN is typically 25 to 35% too narrow, by our tests."], "caution": "Some of these results are doubtful; see the notes after them.", "structure": {"cell": {"a": 5.294, "c": 14.604}, "sites": [["In", "6b", 0, 0, 0], ["F", "18e", 0.3667, 0, 0.25]], "relaxed_in": "r²SCAN", "starting_structure": "a measured one from the Crystallography Open Database"}, "values": {"host_band_gap_eV": 6.45, "stable_charges": [1, 0], "transition_levels": [{"charges": "+1/0", "above_valence_band_eV": 2.0, "below_conduction_band_eV": 4.46, "kind": "hole localised at the defect"}], "formation_energy_with_fermi_level_at_valence_band_top_eV": {"+1": -1.85, "0": 0.14}, "formation_energy_with_fermi_level_in_mid_gap_eV": 0.14, "growth_for_these_energies": {"favours_the_defect": "most", "chemical_potentials_from_elements_at_0_K_eV": {"Al": -4.31, "In": -0.05}, "in_equilibrium_with": ["solid InAlF₆ from Alexandria"]}, "unpaired_electrons": {"+1": 1, "0": 0}, "capture_of_a_carrier": {"charge_before": 1, "captures": "electron", "zero_phonon_line_eV": 4.46, "relaxation_energy_eV": 2.27, "mean_phonon_energy_meV": 40, "huang_rhys_factor": 56.7, "classical_barrier_to_nonradiative_capture_eV": 0.52, "emission_peak_if_radiative_eV": 2.18, "emission_width_at_300_K_eV": 0.88}}, "ground_state": {"method": "r²SCAN", "program": "our DFT code", "energy_above_hull_meV_per_atom": 0, "magnetic_order": "none"}, "notes_on_the_results": {"notes": ["Aligned by the mean electrostatic potential, HSE06's valence-band top lies 0.97 eV below r²SCAN's, and its conduction-band bottom 0.35 eV above r²SCAN's, whose gap is 5.13 eV with the supercell's settings. Unless it is said below, a deep level stays put while those edges move, so its depth changes by that edge's shift.", "At the level (+1/0) the hole is localised on a single F (one with 1 Al and 1 In neighbours). Its energy is taken from the orbital that it empties, in the distorted cell with that orbital filled, since r²SCAN would spread it out, and moves with the valence-band top from r²SCAN to HSE06.", "At a charge of 0, it has 6 F at 1.82 Å, where In had 6 F at 2.08 Å. At a charge of +1 the defect has the localised hole. 92% of its orbital is on one F. The F's bond to Al, of 1.82 Å, lengthens by 0.24 Å, and its bond to In, of 2.11 Å, lengthens by 0.49 Å. The F moves 0.24 Å relative to those neighbours.", "At a charge of +1 the defect can capture an electron from the conduction-band bottom, which frees 4.46 eV. The atoms then move, by 6.1 amu^½ Å in mass-weighted distance, and give 2.27 eV to phonons, so the emission peaks at 2.18 eV. Of that relaxation, 0.56 eV is the correction for the cell's size, mostly for the ions' polarisation beyond it. The motion and its forces are only those within the cell. By the forces that set off that motion, the phonons' mean energy is 40 meV, and so the Huang–Rhys factor is 57. That makes the band 0.71 eV wide at half its height in the cold, and 0.88 eV at 300 K. The two states' parabolas cross 0.52 eV up, which is the classical barrier to capture without light. Any error in HSE06's gap passes into these energies. Stiff modes rule the phonons' mean energy, so the Huang–Rhys factor is a lower bound. In our tests in GaN, this method's emission peaks were 0.15 to 0.9 eV too low.", "By this method a hole also traps itself in the perfect crystal, by 1.75 eV, so no more than the rest of its depth binds it to the defect.", "With the Fermi level at the valence-band top, the formation energy is 0.01 eV at a charge of +2. By these runs that charge is never stable, and in a larger cell the defect may not keep it.", "F₂ is taken as no richer than at 1000 K and 1 bar, and all else is at 0 K. With the Fermi level less than 1.85 eV above the valence-band top its energy is below zero, so it would form until it had pushed the Fermi level back."]}, "run_times": {"this_property": ["Our DFT code, r²SCAN single point (8 atoms, 108 k-points): 9 s on 4 vCPUs (Intel Xeon Platinum 8375C).", "Our DFT code, HSE06 single point with band energies (8 atoms, 50 k-points, bands at 2 k-points): 12 s on 16 vCPUs (AMD EPYC).", "Our DFT code, r²SCAN single point with band energies (8 atoms, 196 k-points, bands at 4 k-points): 7 s on 4 vCPUs (AMD EPYC).", "Our DFT code, r²SCAN DFPT Γ-point phonons, permittivity and Born charges with their ground state (8 atoms, 108 k-points, further k-points of its own for the field's response): 16 s on 16 vCPUs (AMD EPYC).", "pydefect, finite-size charge corrections, 18 runs: 2 to 3 s each on 4 vCPUs, summing to 46 s.", "Its runs, timed or not, include those on the perfect crystal, and any on an element, but not those behind its hull of competing phases."]}}